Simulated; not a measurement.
{"formula": "Y4NiPd3", "space_group": "Pmm2", "property": "optical response and colour of a metal", "method": {"name": "r²SCAN", "program": "dft", "known_error": "In our tests on 21 metals, its reflectance near 633 nm missed the measured one by 4 percentage points in the median, but by 19 to 28 in copper, TiN and AuAl₂, and in an earlier test by 38 in VN."}, "notes": ["The spectrum is that of independent particles, without local fields or spin–orbit coupling. The free electrons' damping isn't calculated, but taken as 0.1 eV. The transitions between bands are smeared by 0.1 eV, and their lifetimes, which would smooth peaks and dips, are left out.", "A reflectance is a flat surface's at normal incidence, and the colour is that of its mirror reflection in daylight. They and ε are means over polarisations. The film is free-standing and has that mean ε, and the sunlight is AM1.5G. The sphere is far smaller than the wavelength, and a value for a range is a mean over photon energy.", "The lowest plasmon is taken as the first energy at which ε₁ rises through zero with an ε₂ under 2, or under 5 if that zero is sharp. The strongest peak of energy loss can lie far higher. Over 8 eV ε₁ often grazes zero, so the plasmon can be many eV wide, and another zero could have counted. Its energy hasn't been tested against measurement."], "structure": {"cell": {"a": 3.743, "b": 4.486, "c": 10.374}, "sites": [["Y", "1a", 0, 0, 0], ["Y", "1b", 0, 0.5, 0.2842], ["Y", "1c", 0.5, 0, 0.5143], ["Y", "1d", 0.5, 0.5, 0.782], ["Ni", "1a", 0, 0, 0.7248], ["Pd", "1b", 0, 0.5, 0.5669], ["Pd", "1c", 0.5, 0, 0.2309], ["Pd", "1d", 0.5, 0.5, 0.0605]], "relaxed_in": "r²SCAN", "starting_structure": "a calculated one from the Alexandria database"}, "values": {"unscreened_plasma_energy_of_free_electrons_eV": 4.38, "least_unscreened_plasma_energy_over_polarisations_eV": 3.21, "polarisation_of_plasmon_and_onset": "along b", "lowest_plasmon_eV": 11.62, "interband_onset_eV": null, "reflectance_percent": {"450 nm": 48, "550 nm": 51, "633 nm": 53, "650 nm": 53}, "permittivity_at_633_nm": {"ε1": -1.8, "ε2": 16}, "interband_ε2": {"0.5 eV": 24, "0.75 eV": 32, "1 eV": 24, "1.25 eV": 24, "1.5 eV": 20, "2 eV": 16, "3 eV": 9.6, "5 eV": 6.5}, "plasmonic_quality_−ε1/ε2_at_633_nm": 0.11, "colour_CIELAB": {"L*": 77, "a*": 0, "b*": 4, "C*": 4}, "sunlight_absorbed_by_an_opaque_piece_percent": 43, "daylight_through_a_10_nm_film_percent": 30, "width_of_hyperbolic_range_eV": 0.0, "absorption_of_a_small_sphere_in_water_um2_per_um3": {"400 to 700 nm": 21, "700 to 1350 nm": 6.6}, "mean_interband_ε2_from_800_to_2500_nm": 26}, "ground_state": {"method": "r²SCAN", "program": "dft", "energy_above_hull_meV_per_atom": 11, "magnetic_order": "none"}, "notes_on_the_results": {"notes": ["The free electrons' plasma energy is 4.38 eV (4.5 along a, 5.2 along b and 3.2 along c). The plasmon is given for light polarised along b, where the crystal conducts best. That polarisation's ε₁ first rises through zero at 2.86 eV, but with an ε₂ of 9.5 that is too damped to count as a plasmon. The lowest zero that is sharp, or has little loss, is the plasmon at 11.62 eV.", "Up to 8 eV, the mean ε₂ of the transitions between bands has a local peak of 32 at 0.8 eV. For light polarised along b, the ε₂ of the transitions between bands is already over 1 at 0.3 eV, the lowest energy that is looked at, so no onset is given. A clear window, in which it stays under 1 just above the plasmon, is looked for only where the plasmon lies under 5 eV.", "At 633 nm, by axis, ε is −2.4 + 17i along a, −3.2 + 12i along b and 0.28 + 19i along c. Depending on the polarisation, it reflects 54% along a, 52% along b and 53% along c, a contrast of 2 points.", "The absorption of a small sphere of it in water has no strong, clear peak between 0.5 and 5 eV, but rises to 75 μm² per μm³ by 5 eV. The sphere's plasmon needs ε₁ near −3.5 and a small ε₂.", "From 0.52 eV to 1.36 eV, ε₁ is negative for one polarisation and positive for another, and that is the widest of several such stretches. But to count as hyperbolic it has to be larger in size than ε₂ in both, and no such range is 0.05 eV wide. Within that stretch it comes nearest at 0.68 eV, where ε is −16 + 40i along a, −48 + 30i along b and 12 + 40i along c."]}, "run_times": {"this_property": ["r²SCAN single point with independent-particle optics (8 atoms, 336 k-points, 168-point k-mesh for the optics, 152 bands, k·p interpolation between the k-points): 3.5 min on 4 vCPUs (Intel Xeon)."]}}